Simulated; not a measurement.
{"formula": "AgCd2InS4", "space_group": "I-42m", "property": "point defect", "of": {"defect": "Mn on In's site"}, "method": {"name": "DD-RSH-CAM supercell at one k-point, with the atoms held where r²SCAN+rVV10 left them after a search in PBEsol, and corrected for its size", "program": "VASP 6.6.1, with our DFT code for the band gap and the permittivities, and pydefect 0.10.1 for the correction", "known_error": "Only four levels of V to Ni in semiconductors were checked, which were 0.5 eV from measured ones on average and up to 1.2."}, "notes": ["Charges from +4 to −2 were calculated, in a supercell of 48 atoms whose images lie 10.9 Å apart. There, at one mean-value k-point, away from Γ, VASP relaxed 34 defect structures with PBEsol, and then, with r²SCAN+rVV10, the best at each charge that the defect held. A relaxation stops, often at its first step in the second functional, once it is predicted to gain under 4 meV more in the first or 8 meV in the second, and that gain is counted. One that runs out of steps may have up to 50 meV left. The size correction (after Kumagai and Oba) uses a static permittivity of 9.1 to 9.3 by axis.", "VASP then ran DD-RSH-CAM on four of the defect's structures and on the perfect cell, with the atoms held. Those are the states that were stable in r²SCAN or might become so, and the hybrid hasn't tested any other charge. The valence-band top is the perfect cell's highest level, moved by r²SCAN's step from its k-point to the true top, and the gap of 2.3 eV is DD-RSH-CAM's by our DFT code. DD-RSH-CAM's share of exact exchange falls from 100% at short range to 17% at long range, which is the inverse of the crystal's electronic permittivity, and is half way between at 0.4 Å.", "Where Mn has a partly filled d or f shell, its levels are less sure, since its structures and spins are r²SCAN's, and a hybrid too can misplace such a shell.", "Only the nearest neighbours are listed, so longer bonds may be left out.", "The remaining notes are on the crystal's structure and ground state.", "r²SCAN+rVV10 puts Cu's and Ag's filled d levels too high, so such a compound's gap is typically 0.6 to 1.1 eV too narrow, and can close."], "caution": "Some of these results are doubtful; see the notes after them.", "values": {"host_band_gap_eV": 2.3, "stable_charges": [0, -1], "transition_levels": [{"charges": "0/-1", "above_valence_band_eV": 0.46, "below_conduction_band_eV": 1.84}]}, "structure": {"cell": {"a": 5.864, "c": 11.463}, "sites": [["Ag", "2a", 0, 0, 0], ["Cd", "4d", 0, 0.5, 0.25], ["In", "2b", 0, 0, 0.5], ["S", "8i", 0.2444, 0.2444, 0.377]], "relaxed_in": "r²SCAN+rVV10", "starting_structure": "a calculated one from the Alexandria database"}, "ground_state": {"method": "r²SCAN+rVV10", "program": "our DFT code", "energy_above_hull_meV_per_atom": 5, "magnetic_order": "none"}, "notes_on_the_results": {"notes": ["As the Fermi level rises through the gap, the defect's charge goes from 0 to −1. (0/−1) lies 0.46 eV above the valence-band top and 1.84 eV below the conduction-band bottom. No positive state was found to be stable in the gap (though the crossing (+1/0) lies only 0.02 eV inside the valence band).", "Counting from the valence-band top, the study from r²SCAN+rVV10's energies, in HSE06's gap of 1.8 eV, has (+1/0) at 0.34 eV; (0/−1) at 0.83 eV. That puts (+1/0) 1.42 eV and (0/−1) 0.93 eV below HSE06's conduction-band bottom.", "At a charge of 0, with four unpaired electrons and 87% of the atoms' spin on one Mn, it has 4 S at 2.31 to 2.35 Å, where In had 4 S at 2.47 Å. At a charge of −1, with five unpaired electrons and 99% of the atoms' spin on one Mn, it has 4 S at 2.39 Å, where In had 4 S at 2.47 Å.", "At a charge of +1, DD-RSH-CAM leaves a force of 1.1 eV/Å, net of any in the perfect cell, on an atom of a localised state that misses being stable by 0.02 eV, so that state might gain up to some tenths of an eV by relaxing."]}, "run_times": {"this_property": ["Our DFT code, r²SCAN DFPT permittivity and Born charges with their ground state (8 atoms, 147 k-points, 8×8×8 k-mesh for the density and further k-points of its own for the field's response): 34 s on 16 vCPUs (AMD EPYC).", "Our DFT code, RPA@r²SCAN dielectric matrix at one q-point with its ground state (8 atoms, 4 k-points, 822 empty bands, 150 eV screening cutoff): 16 s on 16 vCPUs (AMD EPYC).", "Our DFT code, DD-RSH-CAM single point (8 atoms, 75 k-points): 41 s on 16 vCPUs (AMD EPYC).", "Our DFT code, r²SCAN single point, 2 runs (8 atoms): 9 s (75 k-points) and 10 s (200 k-points) on 4 vCPUs (AMD EPYC).", "Our DFT code, r²SCAN single point with band energies, 3 runs (8 atoms): from 7 s (75 k-points, bands at 3 k-points) to 15 s (75 k-points, bands at 49 k-points) on 4 vCPUs (AMD EPYC), summing to 32 s.", "Our DFT code, HSE06 single point (8 atoms, 75 k-points): 25 s on 16 vCPUs (AMD EPYC).", "Our DFT code, r²SCAN DFPT Γ-point phonons, permittivity and Born charges with their ground state (8 atoms, 147 k-points, 8×8×8 k-mesh for the density and further k-points of its own for the field's response): 71 s on 16 vCPUs (AMD EPYC).", "pydefect, finite-size charge corrections, 36 runs: 2 to 3 s each on 4 vCPUs, summing to 84 s.", "Its runs, timed or not, include those on the perfect crystal, and the semilocal search for the defect's structures."]}}